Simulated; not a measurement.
{"formula": "Y2O2Te", "space_group": "P6_3/mmc", "property": "effective masses", "method": {"name": "r²SCAN without spin–orbit coupling or phonons, as the bare bands' conductivity masses, averaged over each edge's carriers at 300 K", "program": "The DFT code and BoltzTraP2 26.3.1", "known_error": "In our tests against HSE06 with spin–orbit coupling, r²SCAN's mean masses were 8% off for the electrons of 12 semiconductors and 13% off for the holes of nine, which were mostly too light."}, "notes": ["A carrier's mass is the harmonic mean over directions.", "The distance to the next band is the least at one k-point, among the states within 0.1 eV of the edge.", "Spin–orbit coupling on its heavy atoms can change the masses markedly.", "The remaining notes are on the crystal's structure and ground state.", "With spin–orbit coupling a gap in r²SCAN is usually too narrow, so it needn't be nearer the real one than the gap without."], "caution": "Some of these results are doubtful; see the notes after them.", "values": {"electron_mass_mₑ": 0.64, "electron_masses_by_direction_mₑ": {"in the ab plane": 0.59, "along c": 0.75}, "electron_density_of_states_mass_mₑ": 1.1, "effective_density_of_conduction_states_at_300_K_per_cm3": 2.7e+19, "conduction_bottom_at": "K", "distance_to_the_next_conduction_band_eV": 0.35, "hole_mass_mₑ": 0.61, "hole_masses_by_direction_mₑ": {"in the ab plane": 0.44, "along c": 2.8}, "hole_density_of_states_mass_mₑ": 1.2, "effective_density_of_valence_states_at_300_K_per_cm3": 3.5e+19, "valence_top_at": "Γ", "distance_to_the_next_valence_band_eV": 0.0}, "structure": {"cell": {"a": 3.906, "c": 14.388}, "sites": [["Y", "4f", "1/3", "2/3", 0.0973], ["O", "4f", "1/3", "2/3", 0.5597], ["Te", "2b", 0, 0, 0.25]], "relaxed_in": "r²SCAN", "starting_structure": "a guess, made by putting other elements into another crystal's structure, and relaxing or resizing it with learned potentials"}, "ground_state": {"method": "r²SCAN", "program": "dft", "energy_above_hull_meV_per_atom": 82, "magnetic_order": "none"}, "notes_on_the_results": {"notes": ["Two bands meet at the valence top, to within 5 meV.", "HSE06 puts the conduction bottom at Γ, so the electrons' masses may differ from these.", "The remaining notes are on the crystal's structure and ground state.", "The crystal lies 82 meV per atom above another structure of this formula, one from the Materials Project in space group I4/mmm.", "At its size, the gap in r²SCAN is typically 20 to 40% too narrow, by our tests, and can be under half the real one."]}, "run_times": {"this_property": ["r²SCAN single point with band energies, 2 runs (10 atoms, 72 k-points): 9 s (bands at 32 k-points) and 14 s (bands at 94 k-points) on 4 vCPUs (Intel Xeon).", "r²SCAN single point with band energies, 4 runs (10 atoms, 72 k-points): from 6 s (bands at 149 k-points) to 12 s (bands at 320 k-points) on 16 vCPUs (AMD EPYC), summing to 34 s.", "BoltzTraP2, band interpolation and Boltzmann transport (10 atoms, 6 bands, 379 irreducible k-points): 16 s on 4 vCPUs (AMD EPYC).", "Together these used 12 vCPU-minutes."]}}